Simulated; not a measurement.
{"formula": "Tl3PuCl6", "space_group": "P2_1/c", "property": "relaxed structure and formation energy", "method": {"name": "r²SCAN+rVV10", "program": "dft", "known_error": "On compounds of Pa to Cm in our tests, with or without rVV10, it missed over 50 measured formation enthalpies by 0.07 to 0.08 eV per atom and 147 volumes by 2.2% on average."}, "notes": ["A learned potential took the relaxation's first steps, and DFT finished it. No distortion of lower symmetry was looked for, except any that an order of spins or orbitals brings, so the crystal may be unstable against one.", "The values with spin–orbit coupling rest on a further run, with no atom moved and the spins started along c. All the others leave it out. With Pa to Cm we haven't tested the coupling's effect on the formation energy against measurement, and it can differ much between functionals and between programs.", "The hull is built from a list of measured and predicted phases of these elements, in the same method. Most of those were relaxed by a learned potential and then loosely by DFT, which in a few left the potential's cell as it was.", "In our tests the cohesive energies of Th to Cm missed by up to 1 eV per atom.", "Without spin–orbit coupling, which lowers free atoms of Tl, Pb, Bi and Po, the cohesive energy is too high.", "The density takes Pu's mass number as 244.", "A label such as Tl1 counts that element's sites, in the structure's order.", "Our list of phases has no other structure of this formula, so none was compared.", "A partly filled 5f shell has several states in r²SCAN, and a calculation can end in one that is up to 0.1 eV per atom above the lowest, with another gap and another ranking of the magnetic orders.", "The moments on plutonium are the spins alone, without the orbital moment, which opposes the spin and is usually as large or larger. The real moments on plutonium, and their order, may be quite different, or they may vanish. With five 5f electrons plutonium's real moment is about 1 μB at most, and with six it is zero, so a larger spin here doesn't mean a larger real moment.", "Plutonium has no stable isotope, so this crystal is radioactive.", "With spin–orbit coupling a gap in r²SCAN+rVV10 is usually too narrow, so it needn't be nearer the real one than the gap without.", "r²SCAN+rVV10 can choose the wrong magnetic order, or give one to a crystal that really has none."], "caution": "Some of these results are doubtful; see the notes after them.", "structure": {"cell": {"a": 7.198, "b": 8.319, "c": 12.117, "beta": 120.48}, "sites": [["Tl", "2a", 0, 0, 0], ["Tl", "4e", 0.1987, 0.0913, 0.7438], ["Pu", "2d", 0.5, 0, 0.5], ["Cl", "4e", 0.137, 0.1578, 0.4537], ["Cl", "4e", 0.2753, 0.718, 0.4219], ["Cl", "4e", 0.4193, 0.0684, 0.2609]], "relaxed_in": "r²SCAN+rVV10", "before_relaxation": {"source": "a calculated one from the Alexandria database", "space_group": "P2_1/c", "cell": {"a": 7.575, "b": 8.258, "c": 13.06, "beta": 122.99}, "sites": [["Tl", "2a", 0, 0, 0], ["Tl", "4e", 0.2121, 0.0716, 0.7399], ["Pu", "2d", 0.5, 0, 0.5], ["Cl", "4e", 0.153, 0.1711, 0.447], ["Cl", "4e", 0.2629, 0.7235, 0.4236], ["Cl", "4e", 0.4073, 0.0652, 0.2708]]}}, "values": {"formation_energy_eV_per_atom": -1.716, "energy_above_hull_meV_per_atom": 50, "cohesive_energy_eV_per_atom": 3.58, "band_gap_eV": 1.13, "gap_is_direct": false, "least_direct_gap_eV": 1.14, "density_g_per_cm3": 5.68, "volume_Å3_per_atom": 31.26, "magnetic_order": "ferromagnetic", "kind_of_order_is_decided_in_this_method": false, "net_moment_μB_per_formula_unit": 5.0, "formation_energy_with_spin_orbit_eV_per_atom": -1.65, "band_gap_with_spin_orbit_eV": 0.9, "dimensions_of_bonding": 3, "is_polar": false, "nearest_neighbours_Å": {"Pu–Cl": 2.71, "Tl–Cl": 3.08}, "neighbours": {"Tl1": "6 Cl (2 at 3.12, 2 at 3.15 and 2 at 3.16 Å) [TlCl₆ octahedron, angles 78 to 102°]", "Tl2": "7 Cl at 3.08 to 3.49 Å [1 more Cl at 4.04 Å]", "Pu": "6 Cl (2 at 2.71, 2 at 2.72 and 2 at 2.73 Å) [PuCl₆ octahedron]", "Cl1": "1 Pu at 2.72 Å and 4 Tl at 3.15 to 3.49 Å", "Cl2": "1 Pu at 2.73 Å and 3 Tl (1 at 3.16, 1 at 3.22 and 1 at 3.35 Å)", "Cl3": "1 Pu at 2.71 Å and 3 Tl (1 at 3.08, 1 at 3.12 and 1 at 3.20 Å)"}, "lowest_mixture_of_other_formulas": [{"formula": "Tl2PuCl5", "space_group": "Pnma", "share_of_atoms": 0.8, "formation_energy_eV_per_atom": -1.904, "structure_is_from": "Alexandria"}, {"formula": "TlCl", "space_group": "Pm-3m", "share_of_atoms": 0.2, "formation_energy_eV_per_atom": -1.214, "structure_is_from": "the Materials Project"}], "energy_above_that_mixture_meV_per_atom": 50}, "notes_on_the_results": {"notes": ["The lowest orders that were compared lie within 1 meV per magnetic atom of each other, so in this method the crystal would order only below about 10 K, if at all, unless other pairs of spins couple more strongly.", "Through its 6 Cl, Tl1 shares faces with 2 Tl, edges with 2 Tl, and corners with 4 Tl (Tl–Cl–Tl 108 to 123°) and 6 Pu. Through its 7 Cl, Tl2 shares a face with 1 Tl, edges with 4 Tl and 3 Pu, and corners with 6 Tl and 1 Pu. Through its 6 Cl, Pu shares edges with 6 Tl, and corners with 8 Tl.", "The formation energy is relative to hcp Tl, distorted δ-Pu (not its usual form, antiferromagnetic in r²SCAN+rVV10, unlike the real metal) and Cl₂ molecules.", "The magnetic order is undecided, since the lowest states are too close to rank with confidence.", "The band gap is indirect, from Γ to the zone-boundary point k = (0.5, 0.5, −0.5). Both edges of the gap belong to the majority spin. The least direct gap within one spin lies at the zone-boundary point k = (0.5, 0.5, −0.5). r²SCAN puts the filled 5f levels of plutonium too high and the empty ones too low, so the real gap may be much wider than r²SCAN's, as it was by 1.5 to 2 eV in our tests of three dioxides. Here k is in the reciprocal axes of the conventional cell."]}, "run_times": {"relaxation_and_ground_state": ["The learned potential PET-OMat, first guess at the structure, which DFT may not use (20 atoms): 12 s on 4 vCPUs (Intel Xeon).", "r²SCAN+rVV10 single point, 16 runs (spin-polarised): from 66 s (20 atoms, 16 k-points, light settings) to 14 min (40 atoms, 8 k-points, light settings) on 16 vCPUs, summing to 63 min.", "r²SCAN+rVV10 relaxation, 6 runs (spin-polarised): from 3.6 min (20 atoms, 16 k-points, 3 steps) to 12 min (20 atoms, 128 k-points, 2 steps) on 16 vCPUs (Intel Xeon), summing to 41 min.", "r²SCAN+rVV10 relaxation, 2 runs (spin-polarised, 2 steps): 42 min (40 atoms, 4×4×4 k-mesh) and 46 min (80 atoms, 32 k-points) on 32 vCPUs (Intel Xeon).", "r²SCAN+rVV10 relaxation, with its SCF unconverged (40 atoms, 4×4×4 k-mesh, spin-polarised): 18 min on 16 vCPUs (Intel Xeon).", "r²SCAN+rVV10 single point with band energies, 3 runs (20 atoms, spin-polarised): from 1.9 min (12 k-points, bands at 17 k-points) to 14 min (128 k-points, bands at 23 k-points) on 16 vCPUs (Intel Xeon), summing to 21 min.", "r²SCAN+rVV10+SOC single point with band energies, 2 runs (20 atoms, 12 k-points): 8.4 min (bands at 17 k-points) and 25 min (with a search for the band edges over many further k-points) on 16 vCPUs (Intel Xeon).", "Together these used 93 vCPU-hours."]}}